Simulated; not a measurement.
{"formula": "TiSnO4", "space_group": "Cm", "property": "Seebeck coefficient against doping and temperature", "of": {"carriers": "holes"}, "method": {"name": "Boltzmann equation at a constant relaxation time, on r²SCAN's bands with spin–orbit coupling", "program": "The DFT code and BoltzTraP2 26.3.1"}, "notes": ["BoltzTraP2 interpolated the bands from 103 k-points that symmetry leaves distinct, and misses further points near the edges by about 1 meV.", "Each mass is that of one parabolic band with as many holes and the same conductivity or Seebeck coefficient.", "The values without an axis are for grains of all orientations side by side. In so low a symmetry the axes are the conductivity's principal ones, which are found anew at each doping and temperature.", "While one sign of carrier conducts, the coefficient depends on how the relaxation time changes with energy, and not on its length. The second set of values has scattering in proportion to the density of states, which in doped crystals missed measurements by more, nearly always falling short, and sometimes had the wrong sign.", "The highest power factor is sought among the dopings of 10¹⁷ to 10²¹ per cm³ that give the coefficient the carriers' own sign, and leave the Fermi level within 0.5 eV of the gap.", "Doping only moves the Fermi level in the static crystal's bands, which is crude at 10²¹ per cm³. Phonon drag and polarons are left out, and whether the crystal can be so doped or so heated isn't calculated.", "The remaining notes are on the crystal's structure and ground state.", "The gap in r²SCAN is typically 20 to 30% too narrow, by our tests."], "caution": "Some of these results are doubtful; see the notes after them.", "structure": {"cell": {"a": 9.078, "b": 6.603, "c": 7.346, "beta": 112.33}, "sites": [["Ti", "2a", 0, 0, 0], ["Ti", "2a", 0.02, 0, 0.5073], ["Ti", "2a", 0.3414, 0, 0.8175], ["Sn", "2a", 0.343, 0, 0.317], ["Sn", "2a", 0.6761, 0, 0.1499], ["Sn", "2a", 0.6811, 0, 0.6532], ["O", "2a", 0.1153, 0, 0.7772], ["O", "2a", 0.2446, 0, 0.5303], ["O", "2a", 0.4383, 0, 0.1052], ["O", "2a", 0.5667, 0, 0.8463], ["O", "2a", 0.7909, 0, 0.4534], ["O", "2a", 0.9136, 0, 0.1893], ["O", "4b", 0.0144, 0.297, 0.4802], ["O", "4b", 0.1692, 0.1922, 0.1442], ["O", "4b", 0.351, 0.3019, 0.829]], "relaxed_in": "r²SCAN", "starting_structure": "a calculated one from the Materials Project"}, "values": {"net_doping_per_cm3": [1e+18, 1e+19, 1e+20, 1e+21], "seebeck_coefficient_microvolt_per_K": {"300 K": [559, 362, 176, 51], "600 K": [651, 453, 259, 96], "900 K": [704, 506, 310, 132]}, "seebeck_coefficient_with_scattering_by_density_of_states_microvolt_per_K": {"300 K": [506, 311, 133, 23], "600 K": [596, 398, 206, 51], "900 K": [646, 448, 253, 78]}, "seebeck_coefficient_by_axis_microvolt_per_K": {"best conducting": {"300 K": [560, 363, 177, 53], "600 K": [653, 455, 262, 101], "900 K": [708, 510, 314, 137]}, "second": {"300 K": [558, 361, 174, 48], "600 K": [646, 449, 255, 89], "900 K": [696, 498, 302, 123]}, "third": {"300 K": [560, 363, 177, 53], "600 K": [652, 455, 261, 99], "900 K": [708, 509, 314, 134]}}, "conductivity_over_relaxation_time_1e18_per_ohm_m_s": {"300 K": [0.016, 0.16, 1.6, 14], "600 K": [0.015, 0.15, 1.5, 13], "900 K": [0.014, 0.14, 1.4, 12]}, "conductivity_over_relaxation_time_by_axis_1e18_per_ohm_m_s": {"best conducting": {"300 K": [0.018, 0.18, 1.8, 16], "600 K": [0.017, 0.17, 1.7, 15], "900 K": [0.016, 0.16, 1.6, 14]}, "second": {"300 K": [0.018, 0.18, 1.8, 15], "600 K": [0.017, 0.17, 1.6, 14], "900 K": [0.015, 0.15, 1.4, 12]}, "third": {"300 K": [0.013, 0.13, 1.3, 11], "600 K": [0.012, 0.12, 1.2, 11], "900 K": [0.011, 0.11, 1.1, 10]}}, "fermi_level_below_the_valence_band_top_eV": {"300 K": [-0.1, -0.04, 0.03, 0.2], "600 K": [-0.26, -0.14, -0.01, 0.18], "900 K": [-0.45, -0.27, -0.08, 0.16]}, "conductivity_mass_in_electron_masses": {"300 K": [1.7, 1.7, 1.7, 2.0], "600 K": [1.8, 1.8, 1.9, 2.1], "900 K": [2.0, 2.0, 2.0, 2.3]}, "seebeck_mass_in_electron_masses": {"300 K": [1.7, 1.7, 1.7, 1.7], "600 K": [1.7, 1.7, 1.7, 1.7], "900 K": [1.7, 1.7, 1.7, 1.7]}, "highest_power_factor_over_relaxation_time_1e10_W_per_m_K2_s": {"300 K": 5.2, "600 K": 14, "900 K": 22}, "doping_at_that_power_factor_per_cm3": {"300 K": 2e+20, "600 K": 4e+20, "900 K": 7e+20}, "seebeck_coefficient_at_that_power_factor_microvolt_per_K": {"300 K": 136, "600 K": 146, "900 K": 158}, "gap_of_these_bands_eV": 2.43}, "ground_state": {"method": "r²SCAN", "program": "dft", "energy_above_hull_meV_per_atom": 34, "magnetic_order": "none"}, "notes_on_the_results": {"notes": ["The bands have a gap of 2.43 eV, against a gap of 2.43 eV without spin–orbit coupling.", "Within 0.3 eV of their top, the valence bands have maxima at Γ (one valley).", "The remaining notes are on the crystal's structure and ground state.", "Another structure of this formula, one from the Materials Project in space group Cmmm, lies 9 meV per atom below the crystal."], "on_the_method": {"known_error": "In our only tests with gaps over 1 eV in r²SCAN, on three oxides and TiCoSb, whose gaps reach 2.2 eV, it fell short of all 14 measured coefficients, typically by a third."}}, "run_times": {"this_property": ["r²SCAN+SOC single point with band energies, 2 runs (18 atoms, 48 k-points): 49 s (bands at 57 k-points) and 53 s (bands at 70 k-points) on 16 vCPUs (AMD EPYC).", "BoltzTraP2, band interpolation and Boltzmann transport (18 atoms, 32 bands, 103 irreducible k-points): 10 s on 4 vCPUs (AMD EPYC).", "BoltzTraP2, band interpolation and search for valleys (18 atoms, 32 bands, 103 irreducible k-points): 3 s on 4 vCPUs (AMD EPYC).", "Together these used 28 vCPU-minutes."]}}